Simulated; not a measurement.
{"formula": "LuCoC2", "space_group": "Amm2", "property": "relaxed structure and ground state", "method": {"name": "vdW-DF3-opt2", "program": "VASP 6.6.1", "in_general": "The crystal is relaxed with density functional theory in VASP, a plane-wave PAW code, using vdW-DF3-opt2, a nonlocal van der Waals functional, with spin. DFT starts from a learned potential's guess (PET-MAD or PET-OMat) where that lies near the starting structure, and from the starting structure too where the guess goes far. A few collinear magnetic orders are tried wherever a moment survives, and the relaxation keeps the starting symmetry unless such an order lowers it. All this is at 0 K, for perfectly ordered crystals, without zero-point energy, spin–orbit coupling or a Hubbard U. VASP gives the energies, forces and stresses, and our own optimiser moves the atoms and the cell, with the stress corrected for the finite cutoff."}, "structure": {"cell": {"a": 3.411, "b": 4.457, "c": 5.917}, "sites": [["Lu", "2a", 0, 0, 0], ["Co", "2b", 0.5, 0, 0.3825], ["C", "4e", 0.5, 0.1547, 0.6934]], "relaxed_in": "vdW-DF3-opt2", "starting_structure": "a calculated one from the Materials Project", "before_relaxation": {"space_group": "Amm2", "cell": {"a": 3.413, "b": 4.445, "c": 5.909}, "sites": [["Lu", "2a", 0, 0, 0], ["Co", "2b", 0.5, 0, 0.3832], ["C", "4e", 0.5, 0.1548, 0.6931]]}}, "values": {"volume_Å3_per_atom": 11.24, "density_g_per_cm3": 9.52, "formation_energy_eV_per_atom": -0.4, "band_gap_eV": 0.0, "magnetic_order": "none"}, "notes_on_the_results": {"notes": ["Relaxed LuCoC₂: space group Amm2, 4 atoms in the primitive cell, 11.24 Å³ per atom, 9.52 g/cm³", "Neighbours: Lu has 8 C (4 at 2.57 and 4 at 2.58 Å) and 6 Co (2 at 2.83 and 4 at 2.89 Å). Co has 4 C (2 at 1.90 and 2 at 1.96 Å) and 6 Lu (2 at 2.83 and 4 at 2.89 Å). C has 1 C at 1.38 Å, 2 Co at 1.90 and 1.96 Å and 4 Lu (2 at 2.57 and 2 at 2.58 Å). The shortest Lu–Lu distance is 3.41 Å and Co–Co 3.41 Å.", "Formation energy: −0.400 eV per atom, from hcp Lu (space group P6_3/mmc), ferromagnetic hcp Co (space group P6_3/mmc) and graphite (space group P6_3/mmc).", "Magnetism: no moments. No lower state came from starting with parallel or opposed spins.", "Band gap (vdW-DF3-opt2): none, so it is a metal. The density of states at the Fermi level, averaged over about 0.1 eV, is 0.41 per eV per atom."]}, "run_times": {"this_calculation": ["VASP, vdW-DF3-opt2 single point, 11 runs (light settings): from 18 s (4 atoms, 90 k-points, spin-polarised) to 2.6 min (8 atoms, 288 k-points, spin-polarised) on 16 vCPUs, summing to 11 min.", "The learned potential PET-OMat, finite-difference Hessian to precondition DFT's relaxation, 2 runs (4 atoms): 8 to 9 s each on 4 vCPUs (Intel Xeon).", "VASP, vdW-DF3-opt2 relaxation, 2 runs (4 atoms, 3 steps): 84 s (448 k-points) and 3.4 min (2,304 k-points) on 16 vCPUs (AMD EPYC).", "VASP, vdW-DF3-opt2 single point with band energies (4 atoms, 972 k-points, bands at 386 k-points): 80 s on 16 vCPUs (Intel Xeon).", "Together these used 4.6 vCPU-hours."]}}